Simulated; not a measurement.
{"formula": "Ti3VNi2", "space_group": "Pmma", "property": "electric field gradients and quadrupole couplings", "method": {"name": "r²SCAN", "program": "our DFT code", "known_error": "In our tests on 74 crystals, none a known magnet or with a U, 83 quadrupole couplings lay typically 10% from the measured ones, but small ones can be far off, and in four salts with nearly degenerate d orbitals Fe's Mössbauer splittings were mostly 1.6 to 3 times too large."}, "notes": ["The gradients are for atoms at rest. Vzz is the tensor's principal value of largest size. A coupling is the size of eQVzz/h, for the isotope's tabulated quadrupole moment Q (Stone, IAEA, INDC(NDS)-0833, 2021). A site's number counts its element's sites in the structure's order.", "The gradient at Ni is less sure than the known error says. In our repeats of gradients over 0.3 × 10²¹ V/m² that passed our other checks, our DFT code's and VASP's sizes differed by over a quarter at 17 of 48 sites of Ni and 12 of 44 of Ir, against 4% of all others.", "The gradients are those of the magnetic state, whose order, uneven filling of the orbitals or slight distortion can give a site a gradient or an asymmetry that the structure's symmetry forbids. Where it makes a site's atoms differ, the largest is given. An NQR line leaves out the hyperfine field of that order, which would split it.", "The remaining notes are on the crystal's structure and ground state.", "r²SCAN can give a metal moments that are too large, or that the real one lacks, and can choose the wrong order."], "caution": "Some of these results are doubtful; see the notes after them.", "values": {"sites": {"Ti1": {"Vzz_1e21_V_per_m2": 3.06, "asymmetry": 0.34, "isotope": "49Ti", "quadrupole_coupling_size_MHz": 18.3, "highest_NQR_line_MHz": 3.87}, "Ti2": {"Vzz_1e21_V_per_m2": -2.52, "asymmetry": 0.22, "isotope": "49Ti", "quadrupole_coupling_size_MHz": 15.0, "highest_NQR_line_MHz": 3.21}, "V": {"Vzz_1e21_V_per_m2": 4.56, "asymmetry": 0.73, "Vzz_axis": "along b", "isotope": "51V", "quadrupole_coupling_size_MHz": 5.73, "highest_NQR_line_MHz": 1.16}, "Ni": {"Vzz_1e21_V_per_m2": -1.4, "asymmetry": 0.43, "isotope": "61Ni", "quadrupole_coupling_size_MHz": 5.47, "highest_NQR_line_MHz": 2.82}}}, "structure": {"cell": {"a": 4.242, "b": 8.745, "c": 4.549}, "sites": [["Ti", "2e", 0.25, 0, 0.227], ["Ti", "4k", 0.25, 0.3232, 0.237], ["V", "2f", 0.25, 0.5, 0.7334], ["Ni", "4k", 0.25, 0.1548, 0.6895]], "relaxed_in": "r²SCAN", "starting_structure": "a calculated one from the Alexandria database"}, "ground_state": {"method": "r²SCAN", "program": "our DFT code", "energy_above_hull_meV_per_atom": 30, "magnetic_order": "antiferromagnetic"}, "notes_on_the_results": {"notes": ["By Löwdin's projections, V's d orbitals hold 4.00 electrons, and dxy + dx²−y² − (dxz + dyz)/2 − dz² is +0.04, with z along the axis of Vzz. These counts move charge from anions to cations, so they compare only between sites with like neighbours, and to about 0.03 electron. A positive imbalance makes Vzz more positive, but uneven p orbitals, which aren't counted, often outweigh it.", "At Ti1, Ti2 and Ni, a coarser mesh of k-points may change the gradient by up to a quarter, or by 0.04 × 10²¹ V/m² where it is small.", "The remaining notes are on the crystal's structure and ground state.", "The crystal's relaxation began in space group P4/mmm with 6 atoms in the primitive cell, and didn't keep that symmetry.", "Against the structure on which the magnetic orders were first compared, the lowest one's relaxation strains the crystal by up to 4.8% and shifts atoms by up to 0.26 Å."]}, "run_times": {"this_property": ["Our DFT code, r²SCAN single point with electric field gradients, 2 runs (24 atoms, spin-polarised): 47 s (256 k-points) and 2.0 min (550 k-points) on 16 vCPUs (AMD EPYC).", "Our DFT code, r²SCAN single point (24 atoms, 256 k-points, spin-polarised): 80 s on 16 vCPUs (AMD EPYC).", "Together these used 66 vCPU-minutes."]}}